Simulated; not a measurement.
{"formula": "YRhP", "space_group": "P2_13", "property": "relaxed structure and formation energy", "method": {"name": "r²SCAN", "program": "dft", "known_error": "On compounds other than oxides and halides in our tests, it missed measured formation enthalpies by 0.06 eV per atom and volumes by 1.6% on average. Its competing phases and elements may have used any of our builds. Put on one zero, their energies agreed within 0.13 meV per atom in nine of ten, but about one magnetic run in fifty ended in another state."}, "notes": ["A learned potential took the relaxation's first steps, and DFT finished it. No distortion of lower symmetry was looked for, except any that an order of spins or orbitals brings, so the crystal may be unstable against one.", "The hull is built from a list of measured and predicted phases of these elements, in the same method. Most of those were relaxed by a learned potential and then loosely by DFT, which in a few left the potential's cell as it was.", "In our tests the cohesive energies of 22 transition metals missed by 0.4 eV per atom on average, and a compound carries its elements' errors in proportion.", "The states at the Fermi level are averaged over about 0.1 eV.", "The formation energy is relative to hcp Y (ferromagnetic in r²SCAN, unlike the real metal; the moments lower that metal by about 40 meV per Y atom), fcc Rh and black P (measured enthalpies usually start from red P or else from white P, which lies higher)."], "structure": {"cell": {"a": 6.105}, "sites": [["Y", "4a", 0.0848, 0.0848, 0.0848], ["Rh", "4a", 0.4264, 0.4264, 0.4264], ["P", "4a", 0.8126, 0.8126, 0.8126]], "relaxed_in": "r²SCAN", "before_relaxation": {"source": "a calculated one from the Open Quantum Materials Database", "space_group": "P2_13", "cell": {"a": 6.136}, "sites": [["Y", "4a", 0.0839, 0.0839, 0.0839], ["Rh", "4a", 0.4262, 0.4262, 0.4262], ["P", "4a", 0.8109, 0.8109, 0.8109]]}}, "values": {"formation_energy_eV_per_atom": -1.391, "energy_above_hull_meV_per_atom": 17, "cohesive_energy_eV_per_atom": 5.71, "band_gap_eV": 0.0, "states_at_fermi_level_per_eV_per_atom": 0.2, "unenhanced_sommerfeld_coefficient_mJ_per_K2_per_mol_of_atoms": 0.47, "density_g_per_cm3": 6.5, "volume_Å3_per_atom": 18.97, "magnetic_order": "none", "dimensions_of_bonding": 3, "is_polar": false, "nearest_neighbours_Å": {"Rh–P": 2.27, "Y–P": 2.87}, "neighbours": {"Y": "4 P (3 at 2.87 and 1 at 2.88 Å) and 7 Rh (3 at 3.14, 3 at 3.27 and 1 at 3.61 Å)", "Rh": "3 P at 2.27 Å and 7 Y (3 at 3.14, 3 at 3.27 and 1 at 3.61 Å)", "P": "3 Rh at 2.27 Å and 4 Y (3 at 2.87 and 1 at 2.88 Å)"}, "shortest_distances_of_other_pairs_Å": {"Y–Y": 3.8, "Rh–Rh": 3.84}, "lowest_mixture_of_other_formulas": [{"formula": "YRh2P", "space_group": "Cmcm", "share_of_atoms": 0.667, "formation_energy_eV_per_atom": -1.176, "structure_is_by_analogy": true}, {"formula": "YP", "space_group": "Fm-3m", "share_of_atoms": 0.333, "formation_energy_eV_per_atom": -1.872, "structure_is_from": "the Materials Project"}], "energy_above_that_mixture_meV_per_atom": 17}, "notes_on_the_results": {"notes": ["Through its 4 P, Y shares edges with 3 Rh, and corners with 12 Y (Y–P–Y 83 to 130°) and 6 Rh. Through its 3 P, Rh shares edges with 3 Y, and corners with 6 Y and 6 Rh (Rh–P–Rh 116°).", "Another structure of this formula, one built by analogy with a form of LaRhP, in space group I4_1md, lies 8 meV per atom below the crystal. That structure has a formation energy of −1.399 eV per atom and 18.5 Å³ per atom, and is listed with 6 atoms in its primitive cell. On its own mesh of k-points, that structure's gap is zero in r²SCAN.", "No lower state came from starting with parallel spins.", "It has no gap, as the valence and conduction bands overlap, by at least 0.28 eV."]}, "run_times": {"relaxation_and_ground_state": ["The learned potential PET-MAD, first guess at the structure, which DFT may not use (12 atoms): 10 s on 4 vCPUs (Intel Xeon).", "r²SCAN single point, 5 runs (12 atoms): from 9 s (128 k-points, light settings) to 20 s (432 k-points) on 4 vCPUs, summing to 71 s.", "r²SCAN relaxation (12 atoms, 250 k-points, 5 steps): 10 s on 16 vCPUs (AMD EPYC).", "r²SCAN single point with band energies, 2 runs (12 atoms, 250 k-points): 10 s (bands at 69 k-points) and 16 s (bands at 196 k-points) on 16 vCPUs (AMD EPYC).", "r²SCAN single point with band energies (12 atoms, 250 k-points, bands at 31 k-points): 23 s on 4 vCPUs (AMD EPYC).", "Together these used 17 vCPU-minutes."]}}